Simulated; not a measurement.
{"formula": "ZnCrF6", "space_group": "R-3", "property": "surface energy and band edges", "of": {"face": "(0 1 -1 2)", "termination": "F, with 2 F at 1.26 Å beneath it as cut"}, "method": {"name": "r²SCAN+U (U = 1 eV on Cr) on a slab, with HSE06 for the band edges that are marked so", "program": "dft", "known_error": "Magnets with a gap are untested, and on ten faces of other crystals ionisation energies were on average 0.8 eV too low in r²SCAN and 0.4 eV off in HSE06, and up to 1.7 and 1.1 too low. No slab in those tests had a U."}, "notes": ["The slab was started in the crystal's magnetic order, and no other was tried at the face.", "The band edges are the crystal's own, and leave out the face's states in the gap.", "The moments are sizes, for each element's outermost atoms, however deep those lie. Each is within a sphere whose radius is about 0.4 of its atom's shortest bond, so a change in that bond at the face changes the value by that alone.", "The cut parts a slightly buckled plane of atoms, and a face that ends in the whole plane can have very different values.", "The cut breaks 7.6 Zn–F (2.02 Å) bonds per nm², for the two new faces together.", "The slab is bare and stoichiometric. A learned potential (PET-OMat) chose its cut and starting positions, from which r²SCAN+U relaxed it, with its middle held. A reconstruction may have been missed.", "The remaining notes are on the crystal's structure and ground state.", "In our tests on five chlorides and bromides, the gap in r²SCAN with a U was up to 1.5 eV too narrow. We have tested no fluoride, whose gap may be several eV too narrow.", "r²SCAN+U can choose the wrong magnetic order, or give one to a crystal that really has none."], "caution": "Some of these results are doubtful; see the notes after them.", "values": {"surface_energy_J_per_m2": 0.29, "ionisation_energy_eV": 9.02, "electron_affinity_eV": 8.01, "ionisation_energy_hse06_eV": 10.55, "electron_affinity_hse06_eV": 7.46, "gap_at_face_eV": 0.83, "filled_surface_states_above_valence_top_eV": 0.18, "tensile_surface_stress_averaged_over_directions_N_per_m": 0.4, "outer_atoms_move_out_from_slab_middle_A": {"F": 0.07}, "moment_within_spheres_of_topmost_atoms_μB": {"Cr": 1.57}, "their_moment_within_spheres_in_the_crystal_μB": {"Cr": 1.65}}, "structure": {"cell": {"a": 4.98, "c": 13.337}, "sites": [["Zn", "3a", 0, 0, 0], ["Cr", "3b", 0, 0, 0.5], ["F", "18f", 0.0198, 0.3843, 0.2462]], "relaxed_in": "r²SCAN+U (U = 1 eV on Cr)", "starting_structure": "a calculated one from the Materials Project", "slab": {"atoms": 40, "thickness_A": 18.1, "surface_cell": {"a": 4.98, "b": 5.29, "gamma": 90.0}}}, "ground_state": {"method": "r²SCAN+U", "program": "dft", "energy_above_hull_meV_per_atom": 0, "magnetic_order": "ferromagnetic"}, "notes_on_the_results": {"notes": ["In HSE06 the crystal and the slab may have their open shells in different states, so its band edges are less sure.", "In the slab's middle, the orbitals that have a U started from the crystal's own filling. Near its faces they went on from a thinner slab's, which had started from that too. The free atoms were slightly shaken. Some or all of the outer Cr ions ended in another filling than the crystal's. The outer ions' other fillings weren't searched, and one may lie lower."]}, "run_times": {"this_property": ["The learned potential PET-OMat, first guess at the structure, which DFT may not use (8 atoms): 8 s on 4 vCPUs (Intel Xeon).", "The learned potential PET-OMat, screening and relaxations of candidate slabs, 3 runs (at most 96 atoms): from 89 s (1 face) to 8.8 min (14 faces) on 16 vCPUs (AMD EPYC), summing to 12 min.", "r²SCAN+U relaxation in a fixed cell, 10 runs (spin-polarised): from 18 s (8 atoms, 140 k-points, 5 steps) to 5.9 min (80 atoms, 15 k-points, cell with vacuum, 6 steps) on 16 vCPUs (AMD EPYC), summing to 17 min.", "r²SCAN+U single point, 2 runs (8 atoms, spin-polarised): 17 s (140 k-points) and 35 s (360 k-points) on 4 vCPUs (AMD EPYC).", "r²SCAN+U single point, 11 runs (spin-polarised): from 9 s (16 atoms, 90 k-points) to 3.0 min (80 atoms, 24 k-points, cell with vacuum) on 16 vCPUs (AMD EPYC), summing to 9.2 min.", "r²SCAN+U single point with band energies, 2 runs (spin-polarised, cell with vacuum): 1.8 min (40 atoms, 36 k-points, bands at 38 k-points) and 5.0 min (80 atoms, 24 k-points, bands at 29 k-points) on 16 vCPUs (AMD EPYC).", "r²SCAN+U single point with band energies (8 atoms, 81 k-points, bands at 1 k-point, spin-polarised): 7 s on 4 vCPUs (AMD EPYC).", "HSE06 single point with band energies (8 atoms, 81 k-points, bands at 1 k-point, spin-polarised): 14 s on 16 vCPUs (AMD EPYC).", "HSE06 single point, 2 runs (spin-polarised, cell with vacuum): 70 min (24 atoms, 16 k-points) and 83 min (48 atoms, 8 k-points) on 16 vCPUs (AMD EPYC).", "Together these used 53 vCPU-hours.", "These runs were for 3 cuts of its faces together."]}}